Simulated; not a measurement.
{"formula": "Cu3Sn", "space_group": "Cmcm", "property": "surface energy and work function", "of": {"face": "(1 3 0)", "termination": "half a plane of Sn, with 2 Cu at 0.27 Å, Cu at 0.54 Å, Cu at 0.67 Å and 2 Cu at 0.89 Å beneath it as cut"}, "method": {"name": "r²SCAN on a slab", "program": "dft", "known_error": "In our r²SCAN tests, work functions were 0.2 eV too low on average and up to 0.7 (37 faces of 16 crystals), and five elements' mean surface energies within 21% of measurement; compounds' are untested."}, "notes": ["The surface stress is rough: in our test on one face of a metal, it went from 0.8 to 1.9 N/m with the mesh and the thickness.", "The cut leaves half of one plane on each side, and a face that ends in a whole plane can have very different values.", "The cut breaks 31.3 Cu–Cu (2.55 to 2.97 Å) and 24.6 Cu–Sn (2.70 to 2.76 Å) bonds per nm², for the two new faces together.", "The slab is bare and stoichiometric. A learned potential (PET-OMat) chose its cut and starting positions, from which r²SCAN relaxed it. A reconstruction may have been missed, and no other thickness was tried.", "The values leave out spin–orbit coupling.", "The remaining notes are on the crystal's structure and ground state.", "r²SCAN puts grey tin, the reference for Sn, about 0.1 eV per atom too far below white tin, the metal (against the real difference in Mehl et al., arXiv:2010.07168). So a metal's formation energy can be about 0.1 eV too high for each Sn atom, as our fit to measured intermetallics also finds, with a wide scatter. That changes its energy above the hull only where elemental Sn is a competing phase."], "values": {"surface_energy_J_per_m2": 1.09, "work_function_eV": 4.42, "tensile_surface_stress_averaged_over_directions_N_per_m": 0.4, "outer_atoms_move_out_from_slab_middle_A": {"Sn": -0.06}}, "structure": {"cell": {"a": 5.465, "b": 38.391, "c": 4.28}, "sites": [["Cu", "4c", 0, 0.0376, 0.25], ["Cu", "4c", 0, 0.1617, 0.25], ["Cu", "4c", 0, 0.2872, 0.25], ["Cu", "4c", 0, 0.4131, 0.25], ["Cu", "8g", 0.2373, 0.9805, 0.25], ["Cu", "8g", 0.2441, 0.6055, 0.25], ["Cu", "8g", 0.2463, 0.7307, 0.25], ["Cu", "8g", 0.2484, 0.8557, 0.25], ["Sn", "4c", 0, 0.5426, 0.25], ["Sn", "4c", 0, 0.6681, 0.25], ["Sn", "4c", 0, 0.793, 0.25], ["Sn", "4c", 0, 0.9171, 0.25]], "relaxed_in": "r²SCAN", "starting_structure": "a measured one from the Crystallography Open Database", "slab": {"atoms": 96, "thickness_A": 15.1, "surface_cell": {"a": 4.28, "b": 20.87, "gamma": 90.0}}}, "ground_state": {"method": "r²SCAN", "program": "dft", "energy_above_hull_meV_per_atom": 30, "magnetic_order": "none"}, "notes_on_the_results": {"notes": ["Relaxing forms new Cu–Cu bonds of 2.68 Å in place of severed ones.", "Another cut of this face gives 1.02 J/m², as the mean of its two sides."]}, "run_times": {"this_property": ["The learned potential PET-OMat, first guess at the structure, which DFT may not use (32 atoms): 18 s on 4 vCPUs (AMD EPYC).", "The learned potential PET-OMat, screening and relaxations of candidate slabs, 3 runs (at most 112 atoms): from 93 s (1 face) to 4.1 min (9 faces) on 16 vCPUs, summing to 7.4 min.", "r²SCAN relaxation in a fixed cell, 7 runs (cell with vacuum): from 41 s (32 atoms, 63 k-points, 4 steps) to 5.7 min (96 atoms, 18 k-points, 4 steps) on 16 vCPUs (AMD EPYC), summing to 21 min.", "r²SCAN single point, 9 runs: from 60 s (32 atoms, 130 k-points, cell with vacuum) to 5.5 min (96 atoms, 39 k-points, cell with vacuum) on 16 vCPUs (AMD EPYC), summing to 24 min.", "r²SCAN single point (32 atoms, 520 k-points): 5 s on one H100 GPU.", "Together these used 14 vCPU-hours and 5 s of an H100.", "These runs were for 7 cuts of its faces together."]}}